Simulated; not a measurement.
{"formula": "Y2Ni4RuGe3", "space_group": "P-4m2", "property": "plasma frequency and Fermi velocity", "method": {"name": "r²SCAN", "program": "The DFT code and BoltzTraP2 26.3.1", "known_error": "In our tests on 28 metals, its plasma frequencies missed the measured ones by 13% in the median and were mostly too high, most of all in the magnets Fe and FeSn, at 1.7 and 2.6 times the measured."}, "notes": ["BoltzTraP2 interpolated the bands from 840 irreducible k-points. The sums over the Fermi surface are at 300 K, without spin–orbit coupling. The plasma frequency is Drude's, unscreened. All electrons are taken to have one mean free path λ, which isn't calculated. Correlations that make electrons heavier are left out.", "These are the figures of the magnetic order that is given, and can change much with that order.", "The remaining notes are on the crystal's structure and ground state.", "r²SCAN can give a metal moments that are too large, or that the real one lacks, and can choose the wrong order."], "caution": "The crystal's structure or ground state is in some doubt; see the notes after the results.", "values": {"plasma_frequency_eV": 3.74, "rms_fermi_velocity_1e5_m_per_s": 3.91, "resistivity_times_mean_free_path_1e-16_ohm_m2": 14.4, "lowest_plasma_frequency_eV": 2.48, "highest_plasma_frequency_eV": 4.23, "resistivity_times_mean_free_path_along_best_axis_1e-16_ohm_m2": 11.3, "resistivity_times_mean_free_path_along_worst_axis_1e-16_ohm_m2": 31.1, "spin_polarisation_of_current_percent": 41}, "structure": {"cell": {"a": 3.986, "c": 9.924}, "sites": [["Y", "2g", 0, 0.5, 0.2467], ["Ni", "1a", 0, 0, 0], ["Ni", "1b", 0.5, 0.5, 0], ["Ni", "2g", 0, 0.5, 0.6345], ["Ru", "1c", 0.5, 0.5, 0.5], ["Ge", "1d", 0, 0, 0.5], ["Ge", "2g", 0, 0.5, 0.8712]], "relaxed_in": "r²SCAN", "starting_structure": "a calculated one from the Alexandria database"}, "ground_state": {"method": "r²SCAN", "program": "dft", "energy_above_hull_meV_per_atom": 52, "magnetic_order": "ferromagnetic"}, "notes_on_the_results": {"notes": ["The plasma frequency is 4.23 eV in the ab plane and 2.48 along c, with a root mean square of 3.74.", "The resistivity times λ is 11.3 × 10⁻¹⁶ Ω m² in the ab plane and 31.1 along c, with a harmonic mean of 14.4.", "The mean plasma frequency is 3.14 eV for the majority spin and 2.04 eV for the minority spin, which add in squares. In these sums the two spins have 0.32 and 0.23 states per eV and atom, with root-mean-square velocities of 4.32 and 3.27 × 10⁵ m/s. With one relaxation time, the current's spin polarisation is 41%, in favour of the majority spin.", "The remaining notes are on the crystal's structure and ground state.", "The ground state leaves out spin–orbit coupling, which is strong on Ru, and can change or remove the moments, and with them the order and any gap."]}, "run_times": {"this_property": ["r²SCAN single point with band energies, 8 runs (10 atoms, 648 k-points, spin-polarised): from 24 s (bands at 56 k-points) to 70 s (bands at 320 k-points) on 16 vCPUs (AMD EPYC), summing to 6.5 min.", "BoltzTraP2, band interpolation and Boltzmann transport, 4 runs (10 atoms): from 7 s (13 bands, 56 irreducible k-points) to 14 s (14 bands, 840 irreducible k-points) on 4 vCPUs (AMD EPYC), summing to 35 s.", "Together these used 1.8 vCPU-hours."]}}